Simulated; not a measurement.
{"formula": "BaLaIr4Ge4", "space_group": "P4/mmm", "property": "electric field gradients and quadrupole couplings", "method": {"name": "r²SCAN", "program": "dft", "known_error": "These runs use's own PAW data, which differ from the ground state's."}, "notes": ["The gradients are for atoms at rest. Vzz is the tensor's principal value of largest size. A coupling is the size of eQVzz/h, for the isotope's tabulated quadrupole moment Q (Stone, IAEA, INDC(NDS)-0833, 2021). A site's number counts its element's sites in the structure's order.", "Spin–orbit coupling is left out, which can move the gradients at and beside Ir. In our tests it moved some heavy elements' by next to nothing, and Bi's in Bi₂Se₃ by over half."], "caution": "Some of these results are doubtful; see the notes after them.", "values": {"sites": {"Ba": {"Vzz_1e21_V_per_m2": -10.5, "asymmetry": 0.0, "isotope": "137Ba", "quadrupole_coupling_size_MHz": 59.7, "highest_NQR_line_MHz": 29.8}, "La": {"Vzz_1e21_V_per_m2": -10.5, "asymmetry": 0.0, "isotope": "139La", "quadrupole_coupling_size_MHz": 52.3, "highest_NQR_line_MHz": 11.2}, "Ir": {"Vzz_1e21_V_per_m2": 0.75, "asymmetry": 0.39, "Vzz_axis": "along c", "isotope": "191Ir", "quadrupole_coupling_size_MHz": 14.8, "highest_NQR_line_MHz": 7.57}, "Ge1": {"Vzz_1e21_V_per_m2": 6.07, "asymmetry": 0.0, "isotope": "73Ge", "quadrupole_coupling_size_MHz": 28.8, "highest_NQR_line_MHz": 4.8}, "Ge2": {"Vzz_1e21_V_per_m2": 4.62, "asymmetry": 0.0, "isotope": "73Ge", "quadrupole_coupling_size_MHz": 21.9, "highest_NQR_line_MHz": 3.65}}}, "structure": {"cell": {"a": 4.202, "c": 11.289}, "sites": [["Ba", "1a", 0, 0, 0], ["La", "1d", 0.5, 0.5, 0.5], ["Ir", "4i", 0, 0.5, 0.2668], ["Ge", "2g", 0, 0, 0.3784], ["Ge", "2h", 0.5, 0.5, 0.1505]], "relaxed_in": "r²SCAN", "starting_structure": "a calculated one, made by putting other elements into a structure from the Materials Project or the Crystallography Open Database and relaxing it with the learned potential PET-OMat"}, "ground_state": {"method": "r²SCAN", "program": "dft", "energy_above_hull_meV_per_atom": 28, "magnetic_order": "none"}, "notes_on_the_results": {"notes": ["At Ir, a coarser mesh of k-points changes the gradient by 8%.", "By Löwdin's projections in the DFT code, Ir's d orbitals hold 8.08 electrons, and dxy + dx²−y² − (dxz + dyz)/2 − dz² is −0.18, with z along the axis of Vzz. These counts move charge from anions to cations, so they compare only between sites with like neighbours, and to about 0.03 electron. A positive imbalance makes Vzz more positive, but uneven p orbitals, which aren't counted, often outweigh it.", "The gradient at Ir is less sure than the known error says.", "At Ba, La, Ge1 and Ge2, a coarser mesh of k-points may change the gradient by up to a quarter, or by 0.04 × 10²¹ V/m² where it is small."]}, "run_times": {"this_property": ["r²SCAN single point with electric field gradients (10 atoms, 1,960 k-points): 46 s on 4 vCPUs (Intel Xeon).", "r²SCAN single point with electric field gradients on a coarser k-mesh as a check (10 atoms, 968 k-points): 28 s on 4 vCPUs (Intel Xeon).", "r²SCAN single point (10 atoms, 432 k-points): 32 s on 4 vCPUs (AMD EPYC).", "Together these used 7.1 vCPU-minutes."]}}